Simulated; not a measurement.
{"film": "amorphous InGaZnO₄ of low density (5.53 g/cm³)", "defect": "one F in place of an O", "series": "F atoms in place of O in amorphous InGaZnO₄ of low density (5.53 g/cm³), from site to site", "method": "Plane-wave PAW DFT in our DFT code, at the one k-point (¼, ¼, ¼) and at the film's own fixed lattice. r²SCAN found the structures, with the middle of a smooth cutoff at 330 eV in the searches and then at 540 eV. HSE06, DD-PBE0 and HISS are single points at those structures, at 510 eV. DD-PBE0 has 1/ε∞ = 0.292 of exact exchange, by the film's calculated ε∞, and HISS is a double range-separated hybrid. An even number of electrons was relaxed without spin, and then tested for a lower magnetic state in r²SCAN, but not in the hybrids. \"HSE06, relaxed\" is no single point, but has each structure converged again in HSE06. At each charge DFT relaxed starting structures about the site. Where a first round of those gave a form of the wanted sort, with an even number of electrons, a learned potential proposed more. The lowest form of that sort was taken, which needn't be the lowest in the cell. Where hops were searched, it then settled, step by step, into any lower minimum that it reaches with its charge kept, either over less than 0.2 eV or, if that minimum is no hop away, by a way no higher than its lowest hop. The film wasn't annealed about it. At +1 it's the ion F⁻ at the chosen O's site, or within 2.5 Å of it. At −1, r²SCAN searched for a form that traps two further electrons on metals, of which one lies within 4.2 Å of that site or of the ion. Where there is none, or the level (+1/−1) lies over the conduction edge, it's a shallow donor as far as this search shows, and any such trap is at most metastable. Its starts had the ion at or beside its site, so that form and level are for an ion that has had no time to diffuse away. Parting into a neutral vacancy and a distant ion is often lower, and is estimated apart, where both were calculated. That adds the vacancy's formation energy to that of the added ion that is its cell's lowest in r²SCAN, with no interaction or barrier. Charge 0 wasn't searched, since all three traps of one electron that we tested gave it to the band in a larger cell. A formation energy has the Fermi level at the same method's conduction edge, counts F from ½F₂ and O from ½O₂ at rest, and has Kumagai and Oba's correction for a charge's images. A level (q/q′) is the Fermi level at which those charges' lowest forms tie. Unless they say otherwise, levels are counted from the same method's conduction edge in the perfect cell, with its atoms at rest, so a positive one is in the band. The valence edge is that cell's highest filled level, and a level under it means that the holes would rather be in the band. Two charges' forms may lie at different places, and what is calculated from both then includes the energy of that move. The edges are from a 2×2×2 mesh through Γ. Electrons that spread over more than a quarter of the atoms are the band's, and give no value. Atoms' charges and spins, lengths and harmonic wavenumbers are r²SCAN's, the last with all but the defect's own atoms held. A free energy adds the ideal gases, those atoms' modes and an O₂'s spin states, less the chosen O's three modes for each O of the film that those atoms include or replace, and no other change in the film's vibrations or edges. To see whether the glass itself had relaxed, each of r²SCAN's forms was undone and relaxed, which can miss a gain. A form one hop away wasn't, and may include one. It's the end of a hop that was recorded, and others may end lower. In, Ga and Zn count as bonded to O, F or N within 2.65, 2.35 and 2.5 Å, and to Cl within 0.35 more. Two anions are bonded within 2.1 Å, or 2.3 with Cl. A metal's count of O leaves out an added O₂. Its bond to O is broken or made if it passes that length by 0.15 Å on both sides. Coordinates are in Å from the middle of the defect's anions, or from the O that has most of a lone hole, as are a form's distances to the chosen site and to other forms. The film's change leaves out any atom that is added or taken out, with its bonds.", "film's_making": "The film is modelled by 8 cubic, periodic and stoichiometric cells of 168 atoms, with no surface and no hydrogen of their own. A learned potential cooled each from a melt, at 10 K/ps from 1,900 to 700 K, in a swollen box that it then released, which left it less dense, with wider voids. r²SCAN relaxed the cells to zero pressure, though a cube keeps a shear stress of about 1 GPa, and aged them: it put a vacancy (neutral, and +2) or a proton at each O, or a hydride beside each metal atom, relaxed, undid that and relaxed again, and kept any form that was over 0.04 eV lower with no O–O or metal–metal bond. A wider search can still find lower ones. A sputtered or ALD film isn't made so, and its structure may differ.", "known_errors": "At 30 sites of ten such defects in three compositions, r²SCAN's search was repeated with up to twice the starts and other random shakes. Of their 55 forms, 51 kept their energy within 0.05 eV. The other four differed by 0.3 to 0.5 eV (20 to 35% of r²SCAN's mean gap), two each way, so a search can miss a lower form. The two that fell were among the five traps beside F or Cl, so the level (+1/−1) may well be too high, there by 0.15 eV. In cells four times as large, relaxed again in r²SCAN at the lower cutoff and with no new search, 55 formation energies moved by 0.13 eV, and 39 levels by 0.12 (root mean squares; both about 9% of that gap). Those of charged added O, of two holes and of two trapped electrons moved by up to 0.5. At the same structures, 16 r²SCAN levels differed in VASP by 0.04 eV, and 47 formation energies by 0.08 (root mean squares; 3 and 6% of that gap). From each method's conduction edge, 27 two-electron levels of added O, and of N, F or Cl in an O's place, lay on average 0.60 eV higher in r²SCAN than in the RPA with G₀W₀'s edge, and 0.42 higher in HSE06 (20 and 14% of G₀W₀'s gap). DD-PBE0's and HISS's differed from the RPA's by 2 and 4% of it (root mean squares).", "lab_check": "No energy or level of this defect in an amorphous film was compared with a measurement, so those and their trends with composition are unchecked. In crystals, the enthalpies of making ZnF₂ and GaF₃ from their metals' oxides and F₂, with O₂ given off, were compared with measured ones, at 298 K and with r²SCAN's harmonic modes. HSE06's were 2.5% off (0.05 eV for each F; a root mean square), within our bar of 0.2 eV, r²SCAN's and DD-PBE0's 3%, and HISS's 6%. In crystalline In₂O₃ and ZnO, r²SCAN's search found no form that traps further electrons. That agrees with measured films of In₂O₃ and (Mg,Zn)O, in which F is a shallow donor, though most of their F gives no carrier. HSE06's gap of amorphous InGaZnO₄ is 21% under measured ones, and DD-PBE0's and HISS's are 8 to 9% over.", "cell": {"atoms": "In24 Ga24 Zn24 O96", "side_Å": 12.94, "film's_density_g/cm³": 5.53}, "site": "cell 2, site 166 (In3Ga), an O that was chosen at random, apart from its cell's others", "that_O_in_the_perfect_film": {"its_metals_(and_how_many_O_each_has)": "Ga at 1.87 Å (4 O), In at 2.11 Å (5 O), In at 2.24 Å (6 O), In at 2.42 Å (5 O)", "Bader_charge_e": -1.32, "electron's_potential_energy_over_the_mean_at_O_eV": -0.03, "atoms_within_3.5_Å_of_it_xyz": "O 0.00 0.00 0.00; Ga -0.69 -0.25 -1.72; In -1.41 -0.74 1.38; In 0.25 1.95 1.07; In 2.37 -0.47 -0.16; O 2.23 1.59 0.12; O -0.66 0.76 2.61; O 0.31 1.02 -2.68; O 1.64 -2.37 0.47; O -0.55 -2.02 -2.12; O -2.41 0.40 -1.79; O -0.16 3.00 -0.70; O -2.37 -2.22 0.23; O 2.25 -1.19 -2.13; Zn 1.06 -2.86 -1.30; O -3.33 0.17 1.05"}, "cell's_gap_eV": {"r²SCAN": 1.25, "HSE06": 2.41, "DD-PBE0": 3.51, "HISS": 3.3, "HSE06, relaxed": 2.49}, "calculated_static_permittivity_in_the_correction": 11.0, "charges": [{"charge": "+1", "starting_structures": "24", "it_is": "a fluoride ion", "its_anions": [{"atom": "F", "its_metals_(and_how_many_O_each_has)": "Ga at 1.93 Å (3 O), In at 2.22 Å (5 O), In at 2.46 Å (5 O)", "Bader_charge_e": -0.81}], "from_the_chosen_site_Å": 0.31, "film's_change": {"furthest_move": "Zn by 0.73 Å", "move_over_0.5_Å": "1 Zn", "bonds_broken": "1 In–O and 1 Zn–O", "bonds_made": "1 Zn–O"}, "atoms_within_3.5_Å_xyz": "F 0.00 0.00 0.00; Ga -0.52 -0.30 -1.83; In -1.31 -0.71 1.64; In 0.52 2.06 1.23; O 2.34 1.48 0.22; O -0.31 0.79 2.65; O 0.57 1.00 -2.57; O -2.19 0.40 -1.80; In 2.84 -0.47 -0.10; O -0.27 -2.06 -2.05; O 1.86 -2.21 0.56; O -2.08 -2.15 0.34; O 0.10 3.01 -0.58; O -3.12 0.25 1.05; Zn 1.36 -2.83 -1.19; O 2.56 -1.19 -2.04", "its_own_atoms'_wavenumbers_cm⁻¹": [412, 299, 191], "formation_energy_eV": {"r²SCAN": -1.02, "HSE06": -0.83, "DD-PBE0": -0.4, "HISS": -0.53, "HSE06, relaxed": -0.8}, "of_which_the_images'_correction_in_r²SCAN_eV": 0.12, "to_add_for_a_free_energy_eV": {"against": "1 bar of F₂ and 0.2 bar of O₂", "250 °C": -0.09, "400 °C": -0.12}}, {"charge": "−1", "starting_structures": "46, of which 33 shared their charge with a band, or had no bond to hold it", "it_is": "a fluoride ion, with two electrons trapped near it", "its_anions": [{"atom": "F", "its_metals_(and_how_many_O_each_has)": "Ga at 1.92 Å (3 O), In at 2.20 Å (5 O), In at 2.39 Å (5 O)", "Bader_charge_e": -0.8}], "trapped_electrons": {"of_the_highest_filled_level": "Ga with 3 O has 20% (and gains 0.70 e), Ga with 3 O has 15% (and gains 0.53 e)", "closest_of_those_metals": "Ga–Ga at 2.44 Å, against 3.52 in the perfect film"}, "from_the_chosen_site_Å": 0.47, "film's_change": {"furthest_move": "O by 1.23 Å", "move_over_0.5_Å": "4 O, 1 Ga and 1 Zn", "bonds_broken": "3 Ga–O and 4 Zn–O", "bonds_made": "4 Zn–O"}, "atoms_within_3.5_Å_xyz": "F 0.00 0.00 0.00; Ga -0.39 -0.43 -1.83; In -1.18 -0.86 1.65; In 0.68 1.90 1.28; O 1.73 -2.04 0.56; O -0.13 0.58 2.69; O 0.69 0.87 -2.57; O -2.08 0.23 -1.86; O 2.50 1.39 0.23; O 0.17 2.83 -0.51; O -1.91 -2.26 0.30; O -0.15 -2.20 -2.04; In 3.00 -0.57 -0.18; O -3.00 0.11 1.07; Zn 1.15 -3.18 -0.90", "its_own_atoms'_wavenumbers_cm⁻¹": [425, 307, 209], "trapped_electrons'_Kohn–Sham_level_from_the_conduction_edge_eV": {"r²SCAN": -0.56, "HSE06": -1.28, "DD-PBE0": -2.29, "HISS": -1.94, "HSE06, relaxed": -1.33}, "formation_energy_eV": {"r²SCAN": 1.22, "HSE06": 1.05, "DD-PBE0": 0.59, "HISS": 0.72, "HSE06, relaxed": 1.01}, "of_which_the_images'_correction_in_r²SCAN_eV": 0.07, "to_add_for_a_free_energy_eV": {"against": "1 bar of F₂ and 0.2 bar of O₂"}}], "between_the_charges'_forms_in_r²SCAN_Å": {"+1 and −1": 0.2}, "levels_from_the_conduction_edge_eV": {"(+1/−1)": {"r²SCAN": 1.12, "HSE06": 0.94, "DD-PBE0": 0.49, "HISS": 0.63, "HSE06, relaxed": 0.9}}, "stablest_of_these_charges_at_the_conduction_edge,_before_any_hop": {"r²SCAN": "+1", "HSE06": "+1", "DD-PBE0": "+1", "HISS": "+1", "HSE06, relaxed": "+1"}, "those_methods_agree_on_it": true, "formation_energy_of_this_site's_bare_vacancy,_before_any_settling_elsewhere,_by_charge_eV": {"+2": {"r²SCAN": 3.34, "HSE06": 3.61, "DD-PBE0": 4.66, "HISS": 4.89, "HSE06, relaxed": 3.67}, "0": {"r²SCAN": 3.74, "HSE06": 3.49, "DD-PBE0": 3.58, "HISS": 3.91, "HSE06, relaxed": 3.49}}, "energy_of_filling_it_from_½F₂,_with_electrons_at_the_conduction_edge_eV": {"from charge 0 to +1": {"r²SCAN": -4.76, "HSE06": -4.32, "DD-PBE0": -3.97, "HISS": -4.44, "HSE06, relaxed": -4.28}, "from charge +2 to +1": {"r²SCAN": -4.36, "HSE06": -4.44, "DD-PBE0": -5.05, "HISS": -5.42, "HSE06, relaxed": -4.46}}, "if_it_parts_into_that_vacancy_and_a_distant_ion": {"added_ions_compared_in_this_cell": 2, "formation_energy_of_the_lowest_at_−1_eV": {"r²SCAN": -3.38, "HSE06": -3.31, "DD-PBE0": -3.83, "HISS": -3.96, "HSE06, relaxed": -3.34}, "its_sum_with_the_neutral_vacancy's_eV": {"r²SCAN": 0.37, "HSE06": 0.18, "DD-PBE0": -0.26, "HISS": -0.05, "HSE06, relaxed": 0.15}, "that_sum_over_the_searched_form_at_−1_eV": {"r²SCAN": -0.85, "HSE06": -0.87, "DD-PBE0": -0.85, "HISS": -0.77, "HSE06, relaxed": -0.86}, "level_(+1/−1)_with_that_sum,_from_the_conduction_edge_eV": {"r²SCAN": 0.69, "HSE06": 0.5, "DD-PBE0": 0.07, "HISS": 0.24, "HSE06, relaxed": 0.47}}, "notes": ["At charge +1, the film doesn't go back once the defect is undone, but in r²SCAN stays 0.07 eV over where it began.", "At charge −1, the film doesn't go back once the defect is undone, but in r²SCAN stays 0.07 eV over where it began.", "In r²SCAN, HSE06, DD-PBE0, HISS and relaxed HSE06 it's a shallow donor here, unless the ion can leave its site behind, and this form at −1 is at most metastable."], "note_on_the_runs": "A run of rough relaxations has up to four, with the time of all and the steps of the longest.", "run_times": ["rough r²SCAN relaxations of a search, in our DFT code, 36 runs (168 atoms): 75 to 3,516 s each on 4 vCPUs (AMD EPYC, Intel Xeon).", "relaxations with a learned potential, and not DFT (168 atoms): 6 s on one shared H100.", "r²SCAN relaxation and single point, in our DFT code, 5 runs (168 atoms): 161 to 731 s each on 8 vCPUs (AMD EPYC, Intel Xeon).", "single points in HSE06, DD-PBE0, HISS, with the search for lower states, in our DFT code, 2 runs (168 atoms): 48 to 50 s each on one H100.", "HSE06 relaxation and single point, in our DFT code, 2 runs (168 atoms): 24 to 38 s each on one H100.", "r²SCAN force constants by finite differences, in our DFT code, 3 runs (168 atoms): 167 to 307 s each on 8 vCPUs (AMD EPYC).", "the molecule F₂ in each method, with its modes, in our DFT code (2 atoms): 455 s on 8 vCPUs (Intel Xeon).", "the molecule O₂ in each method, in our DFT code (2 atoms): 229 s on 8 vCPUs (AMD EPYC).", "rough r²SCAN relaxations of a search, in our DFT code (168 atoms): 52 s on 8 vCPUs (Intel Xeon).", "single points in HSE06, DD-PBE0, HISS, with the search for lower states, in our DFT code (168 atoms): 53 s on one H200.", "HSE06 relaxation and single point, in our DFT code (168 atoms): 19 s on one H200.", "single points in r²SCAN, HSE06, DD-PBE0, HISS, with the search for lower states, in our DFT code (168 atoms): 119 s on one H200.", "single points in HSE06, with the search for lower states, in our DFT code (168 atoms): 36 s on one H200."]}